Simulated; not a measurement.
{"formula": "LaRhIr2Ga4", "space_group": "R-3m", "property": "Bader charges", "method": {"name": "r²SCAN, with Bader's analysis of the density", "program": "our DFT code", "known_error": "In our tests on over 100 crystals, our DFT code's and VASP's mean charges of an element differed by 0.01 e in the median, and by about 0.3 e at most, in perchlorates, where our DFT code's match a calculation with all the electrons."}, "notes": ["Sites are numbered by element in the order of the structure's list, and are given only where an element's atoms differ by 0.05 e or more.", "A Bader charge is not an oxidation state: in a salt it's usually smaller, and in an alloy it also counts how the atoms share the space.", "Our own script averages the atoms' charges, and gives any maximum of the density on a bond between two like atoms of a non-metal or metalloid to those atoms.", "Electrons between the atoms, as in an electride, count as an atom's unless the density has a maximum there.", "The values leave out spin–orbit coupling."], "values": {"mean_charges_e": {"La": 1.51, "Rh": -0.51, "Ir": -1.28, "Ga": 0.39}, "charges_of_unlike_sites_e": {"Ga1": 0.71, "Ga2": 0.07}, "mean_basin_volumes_Å3": {"La": 23.0, "Rh": 15.4, "Ir": 22.5, "Ga": 13.8}}, "structure": {"cell": {"a": 4.235, "c": 26.77}, "sites": [["La", "3a", 0, 0, 0], ["Rh", "3b", 0, 0, 0.5], ["Ir", "6c", 0, 0, 0.2315], ["Ga", "6c", 0, 0, 0.1324], ["Ga", "6c", 0, 0, 0.4051]], "relaxed_in": "r²SCAN", "starting_structure": "a calculated one from the Alexandria database"}, "ground_state": {"method": "r²SCAN", "program": "our DFT code", "energy_above_hull_meV_per_atom": 69, "magnetic_order": "none"}, "run_times": {"this_property": ["Our DFT code, r²SCAN single point with Bader charges (8 atoms, 722 k-points): 23 s on 4 vCPUs (AMD EPYC)."]}}